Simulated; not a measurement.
{"formula": "Ag3F4", "space_group": "P6_3/m", "property": "phonon spectrum", "method": {"name": "harmonic phonons by finite displacements in r²SCAN", "program": "The DFT code for the forces and phonopy 4.13 for the interpolation, with our own scripts for the force constants and sums", "known_error": "In our tests on crystals that r²SCAN makes magnetic metals, the highest optical frequency at Γ, without any longitudinal shift, was typically 4% from the measured one and at worst 19% (12 crystals), but it gave a stable ferromagnet (hcp Co) a large imaginary mode in two programs."}, "notes": ["The force constants are from frozen waves at 6 distinct wavevectors, on a superlattice that is at least 14 Å across. The softest waves were calculated again with more k-points.", "The electrons are smeared by 0.15 eV, which weakens any anomaly that comes from the Fermi surface.", "The sums over the modes are given whether or not the crystal survives to each temperature, and leave out anharmonicity, thermal expansion, the electrons' part and the spins' part.", "The k-points can move a metal's low modes far: in our tests a denser mesh raised one by half in one metal, and made a large imaginary one real in another.", "The spectrum is that of this magnetic state, and weak moments that the real metal lacks could hide an instability.", "An instability that the Fermi surface causes between the calculated wavevectors could be missed, as could a weak one to a uniform strain.", "The Debye temperature is that of a Debye spectrum with the same mean frequency, and can lie far from the usual one, which rests on the sound waves.", "The dispersion's lines are in the reciprocal axes of the conventional cell, and run from Γ up to the wave that doubles the primitive cell. A point with * is interpolated, which is least sure for the lowest branches, and can make a real mode imaginary.", "The remaining notes are on the crystal's structure and ground state.", "Without a U, r²SCAN can turn an insulating oxide or halide with moments into a metal.", "r²SCAN can give a metal moments that are too large, or that the real one lacks, and can choose the wrong order."], "caution": "Some of these results are doubtful; see the notes after them.", "values": {"has_imaginary_modes": false, "highest_frequency_cm-1": 345, "optical_frequencies_at_gamma_cm-1": [37, 37, 42, 42, 45, 52, 60, 60, 71, 76, 76, 89, 89, 115, 116, 119, 119, 119, 125, 125, 131, 157, 157, 232, 232, 234, 234, 270, 272, 276, 281, 281, 288, 288, 301, 315, 315, 316, 316], "frequencies_at_zone_boundary_cm-1": {"M": [20, 25, 33, 35, 38, 44, 44, 49, 58, 62, 65, 69, 73, 76, 85, 90, 115, 116, 122, 123, 125, 127, 129, 141, 145, 150, 172, 179, 208, 220, 268, 269, 273, 276, 279, 290, 294, 297, 326, 329, 342, 344], "A": [27, 27, 27, 27, 46, 46, 58, 58, 58, 58, 81, 81, 105, 105, 105, 105, 123, 123, 136, 136, 136, 136, 143, 143, 146, 146, 149, 149, 149, 149, 163, 163, 221, 221, 221, 221, 277, 277, 311, 311, 311, 311], "L": [37, 37, 48, 48, 51, 51, 62, 62, 69, 69, 77, 77, 98, 98, 104, 104, 113, 113, 128, 128, 134, 134, 143, 143, 146, 146, 151, 151, 155, 155, 158, 158, 175, 175, 202, 202, 270, 270, 322, 322, 339, 339]}, "dispersion_cm-1": {"(ζ, 0, 0)": {"ζ = 0": [0, 0, 0, 37, 37, 42, 42, 45, 52, 60, 60, 71, 76, 76, 89, 89, 115, 116, 119, 119, 119, 125, 125, 131, 157, 157, 232, 232, 234, 234, 270, 272, 276, 281, 281, 288, 288, 301, 315, 315, 316, 316], "ζ = 1/4*": [11, 17, 34, 35, 40, 42, 44, 47, 50, 61, 63, 66, 76, 79, 83, 90, 112, 117, 120, 120, 122, 127, 130, 131, 154, 155, 200, 207, 219, 227, 268, 271, 272, 279, 280, 289, 290, 299, 321, 323, 331, 334], "ζ = 1/2": [20, 25, 33, 35, 38, 44, 44, 49, 58, 62, 65, 69, 73, 76, 85, 90, 115, 116, 122, 123, 125, 127, 129, 141, 145, 150, 172, 179, 208, 220, 268, 269, 273, 276, 279, 290, 294, 297, 326, 329, 342, 344]}, "(ζ, ζ, 0)": {"ζ = 0": [0, 0, 0, 37, 37, 42, 42, 45, 52, 60, 60, 71, 76, 76, 89, 89, 115, 116, 119, 119, 119, 125, 125, 131, 157, 157, 232, 232, 234, 234, 270, 272, 276, 281, 281, 288, 288, 301, 315, 315, 316, 316], "ζ = 1/3*": [23, 28, 28, 31, 34, 34, 54, 54, 55, 58, 58, 72, 75, 83, 83, 90, 113, 113, 123, 125, 125, 131, 131, 144, 144, 148, 182, 188, 188, 197, 269, 269, 273, 277, 277, 293, 293, 296, 336, 338, 338, 340], "ζ = 1/2": [20, 25, 33, 35, 38, 44, 44, 49, 58, 62, 65, 69, 73, 76, 85, 90, 115, 116, 122, 123, 125, 127, 129, 141, 145, 150, 172, 179, 208, 220, 268, 269, 273, 276, 279, 290, 294, 297, 326, 329, 342, 344]}, "(0, 0, ζ)": {"ζ = 0": [0, 0, 0, 37, 37, 42, 42, 45, 52, 60, 60, 71, 76, 76, 89, 89, 115, 116, 119, 119, 119, 125, 125, 131, 157, 157, 232, 232, 234, 234, 270, 272, 276, 281, 281, 288, 288, 301, 315, 315, 316, 316], "ζ = 1/4": [14, 14, 30, 30, 45, 50, 50, 51, 51, 65, 66, 74, 105, 105, 107, 107, 112, 115, 115, 117, 117, 119, 125, 130, 152, 158, 219, 219, 226, 226, 227, 242, 242, 250, 250, 252, 276, 282, 313, 313, 314, 314], "ζ = 1/2": [27, 27, 27, 27, 46, 46, 58, 58, 58, 58, 81, 81, 105, 105, 105, 105, 123, 123, 136, 136, 136, 136, 143, 143, 146, 146, 149, 149, 149, 149, 163, 163, 221, 221, 221, 221, 277, 277, 311, 311, 311, 311]}}, "density_of_states": {"bin_width_cm-1": 20, "percent_of_modes": [1, 8, 11, 9, 6, 10, 12, 7, 3, 4, 5, 3, 2, 8, 2, 1, 7, 1]}, "mean_frequency_cm-1": 150, "mean_frequency_by_element_cm-1": {"Ag": 98, "F": 189}, "debye_temperature_of_the_mean_frequency_K": 289, "widest_gap_cm-1": 10, "branch_groups": [{"branches": 38, "range_cm-1": [0, 301], "kinetic_energy_percent": {"F": 54, "Ag": 46}}, {"branches": 4, "range_cm-1": [311, 345], "kinetic_energy_percent": {"F": 83, "Ag": 17}}], "zero_point_energy_meV_per_atom": 28.0, "vibrational_free_energy_meV_per_atom": {"50 K": 27, "100 K": 20, "200 K": -4, "298 K": -40, "600 K": -192, "1000 K": -453}, "vibrational_entropy_J_per_K_mol_atoms": {"50 K": 7.1, "100 K": 16.4, "200 K": 30.2, "298 K": 39.3, "600 K": 56.2, "1000 K": 68.8}, "isochoric_heat_capacity_J_per_K_mol_atoms": {"50 K": 10.0, "100 K": 17.0, "200 K": 22.1, "298 K": 23.5, "600 K": 24.6, "1000 K": 24.8}, "isochoric_specific_heat_at_298_K_J_per_g_K": 0.412, "mean_on_site_force_constant_N_per_m": {"Ag": 97, "F": 49}, "rms_displacement_along_one_axis_at_298_K_Å": {"Ag": 0.165, "F": 0.192}, "rms_displacement_along_one_axis_at_0_K_Å": {"Ag": 0.05, "F": 0.08}, "rms_displacement_by_axis_at_298_K_Å": {"Ag": {"c": 0.147, "perpendicular to c": 0.173}, "F": {"c": 0.195, "perpendicular to c": 0.191}}}, "structure": {"cell": {"a": 7.331, "c": 4.608}, "sites": [["Ag", "6h", 0.0334, 0.3642, 0.25], ["F", "2c", "1/3", "2/3", 0.25], ["F", "6h", 0.3361, 0.2719, 0.25]], "relaxed_in": "r²SCAN", "starting_structure": "a calculated one from the Open Quantum Materials Database"}, "ground_state": {"method": "r²SCAN", "program": "dft", "energy_above_hull_meV_per_atom": 27, "magnetic_order": "ferromagnetic", "kind_of_order_is_decided_in_this_method": false}, "notes_on_the_results": {"notes": ["The zone's boundary is listed only where a wave doubles the cell. The softest mode there has 82% of its kinetic energy on Ag and 18% on F, and moves the atoms mostly along c.", "It's calculated as a metal, without LO–TO splitting, so if the real crystal has a gap, the top of each band of modes may be too low.", "The forces are those of its calculated ferromagnetic order at 0 K.", "The remaining notes are on the crystal's structure and ground state.", "The crystal lies 27 meV per atom above another structure of this formula, one built by analogy with a form of ErAg₅F₈, in space group I-42d.", "The magnetic order is undecided, since the lowest states are too close to rank with confidence."]}, "run_times": {"this_property": ["r²SCAN single point, 59 runs (spin-polarised): from 22 s (14 atoms, 576 k-points) to 12 min (28 atoms, 800 k-points) on 16 vCPUs, summing to 5.2 h.", "r²SCAN single point, 15 runs (56 atoms, 144 k-points, spin-polarised): 7.8 to 12 min each on 32 vCPUs (Intel Xeon), summing to 2.4 h.", "phonopy, phonon spectrum and thermal properties from given force constants (14 atoms): 2 s on 4 vCPUs (Intel Xeon).", "phonopy, phonon density of states from given force constants (14 atoms): 2 s on 4 vCPUs (Intel Xeon).", "phonopy, phonon dispersion from given force constants (14 atoms): 1 s on 4 vCPUs (Intel Xeon).", "Together these used 159 vCPU-hours."]}}